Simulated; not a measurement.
{"formula": "KErSnBr6", "space_group": "P312", "property": "refractive index and optical absorption", "method": {"name": "r²SCAN+rVV10 by independent particles, moved to HSE06's gap, without excitons, local fields, phonons or spin–orbit coupling", "program": "our DFT code", "known_error": "We have no test with 4f electrons held in the core, and in our tests on 54 other crystals with direct gaps over 1.2 eV, it missed the refractive index measured below the gap by 3% on average."}, "notes": ["The 4f electrons of Er are held in the core, so every transition from or to them is missing, and the real crystal can absorb light below these onsets.", "The onsets rest on HSE06's gap, which is too narrow in such halides, and leave out excitons, which lower a real edge and so take back part of that error. In our tests on five, that gap lay from 1.5 eV under the measured edge of absorption to 0.3 above it.", "Coordinates of k are in the reciprocal axes of the conventional cell.", "The remaining notes are on the crystal's structure and ground state.", "Er is calculated as trivalent, with its 4f electrons held in the core, so their moment and levels are left out. Its PAW file is pslibrary's, regenerated with an added f projector that was set by agreement with VASP.", "The gap in r²SCAN+rVV10 is usually too narrow, but the 4f levels that are left out, above all Pr's and Tb's, can really lie inside a wide gap, and make the real one narrower still.", "With spin–orbit coupling a gap in r²SCAN+rVV10 is usually too narrow, so it needn't be nearer the real one than the gap without.", "The ground state's values with spin–orbit coupling are our DFT code's without it, plus the changes that VASP finds in r²SCAN, since our DFT code can't add it with our PAW files that hold 4f electrons in the core."], "caution": "Some of these results are doubtful; see the notes after them.", "values": {"refractive_index_at_long_wavelengths": 1.93, "electronic_permittivity": 3.72, "refractive_index_at_589_nm": 2.0, "refractive_index_at_589_nm_by_polarisation": {"across c": 2.03, "along c": 1.95}, "birefringence_at_long_wavelengths": 0.063, "birefringence_at_589_nm": 0.078, "abbe_number": 17, "onset_of_direct_absorption_at_1_per_μm_eV": 4.28, "onset_above_band_gap_eV": 0.01, "onset_of_direct_absorption_at_10_per_μm_eV": 4.37, "direct_absorption_at_589_nm_per_μm": 0, "efficiency_of_an_ideal_solar_cell_0.5_μm_thick_by_direct_absorption_percent": 0.0}, "structure": {"cell": {"a": 7.434, "c": 6.734}, "sites": [["K", "1a", 0, 0, 0], ["Er", "1d", "1/3", "2/3", 0.5], ["Sn", "1f", "2/3", "1/3", 0.5], ["Br", "6l", 0.0203, 0.3749, 0.2613]], "relaxed_in": "r²SCAN+rVV10", "starting_structure": "a calculated one from the Alexandria database"}, "ground_state": {"method": "r²SCAN+rVV10", "program": "our DFT code", "energy_above_hull_meV_per_atom": 25, "magnetic_order_without_4f_moments": "none"}, "notes_on_the_results": {"notes": ["Every transition is moved up by 0.51 eV, which makes the least direct gap 4.28 eV, as in HSE06. That is also its band gap, to within 0.02 eV.", "The transition across r²SCAN+rVV10's least direct gap, at a point near k = (0.67, −0.33, 0.21), is allowed: its Kane energy 2|p|²/m is 2.23 eV, as a mean over polarisations (3.3 across c and 0.00 along c).", "The polarisations' onsets lie close together: their spread, from where one reaches 1 per μm to where all do, is 0.04 eV.", "Up to 11 eV, the mean ε₂, smoothed by 0.1 eV, has peaks of 9.5 at 4.7 eV, 6.0 at 6.1 eV, 5.8 at 6.5 eV and 3.5 at 8.2 eV.", "Spin–orbit coupling, which is left out, narrows the least direct gap by an estimated 0.25 eV, and may move the onsets by as much.", "The remaining notes are on the crystal's structure and ground state.", "The ground state's band edges weren't searched for again with spin–orbit coupling, so its gap with that may be too wide."]}, "run_times": {"this_property": ["Our DFT code, HSE06 single point with band energies (9 atoms, 3×3×3 k-mesh, bands at 4 k-points): 83 s on 16 vCPUs (Intel Xeon).", "Our DFT code, r²SCAN+rVV10 single point with independent-particle optics (9 atoms, 80 k-points, 99 bands, k·p interpolation between the k-points): 52 s on 4 vCPUs (Intel Xeon).", "Our DFT code, r²SCAN+rVV10 single point with independent-particle optics (9 atoms, 80 k-points, 1 k-point for the optics, 31 empty bands): 33 s on 4 vCPUs (Intel Xeon).", "Together these used 28 vCPU-minutes."]}}